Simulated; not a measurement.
{"formula": "BaAgIn2Ge", "space_group": "Imm2", "property": "Bader charges", "method": {"name": "r²SCAN, with Bader's analysis of the density", "program": "our DFT code", "known_error": "In our tests on over 100 crystals, our DFT code's and VASP's mean charges of an element differed by 0.01 e in the median, and by about 0.3 e at most, in perchlorates, where our DFT code's match a calculation with all the electrons."}, "notes": ["Sites are numbered by element in the order of the structure's list, and are given only where an element's atoms differ by 0.05 e or more.", "A Bader charge is not an oxidation state: in a salt it's usually smaller, and in an alloy it also counts how the atoms share the space.", "Our own script averages the atoms' charges, and gives any maximum of the density on a bond between two like atoms of a non-metal or metalloid to those atoms.", "Electrons between the atoms, as in an electride, count as an atom's unless the density has a maximum there."], "structure": {"cell": {"a": 4.582, "b": 4.824, "c": 11.91}, "sites": [["Ba", "2a", 0, 0, 0], ["Ag", "2b", 0, 0.5, 0.2656], ["In", "2a", 0, 0, 0.6227], ["In", "2b", 0, 0.5, 0.7583], ["Ge", "2a", 0, 0, 0.3924]], "relaxed_in": "r²SCAN", "starting_structure": "a calculated one from the Alexandria database"}, "values": {"mean_charges_e": {"Ba": 1.25, "Ag": -0.37, "In": -0.05, "Ge": -0.77}, "charges_of_unlike_sites_e": {"In1": -0.19, "In2": 0.09}, "mean_basin_volumes_Å3": {"Ba": 28.0, "Ag": 24.5, "In": 26.2, "Ge": 26.8}}, "ground_state": {"method": "r²SCAN", "program": "our DFT code", "energy_above_hull_meV_per_atom": 38, "magnetic_order": "none"}, "notes_on_the_results": {"notes": ["The remaining notes are on the crystal's structure and ground state.", "The crystal lies 38 meV per atom above another structure of this formula, one built by analogy with a form of BaAgIn₂Sn, in space group I4mm."]}, "run_times": {"this_property": ["Our DFT code, r²SCAN single point with Bader charges (5 atoms, 864 k-points): 68 s on 4 vCPUs (Intel Xeon)."]}}